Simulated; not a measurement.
{"formula": "LaNiRh2Ga4", "space_group": "R-3m", "property": "plasma frequency and Fermi velocity", "method": {"name": "r²SCAN", "program": "The DFT code and BoltzTraP2 26.3.1", "known_error": "In our tests on 28 metals, its plasma frequencies missed the measured ones by 13% in the median and were mostly too high, most of all in the magnets Fe and FeSn, at 1.7 and 2.6 times the measured."}, "notes": ["BoltzTraP2 interpolated the bands from 198 irreducible k-points. The sums over the Fermi surface are at 300 K, without spin–orbit coupling. The plasma frequency is Drude's, unscreened. All electrons are taken to have one mean free path λ, which isn't calculated. Correlations that make electrons heavier are left out."], "values": {"plasma_frequency_eV": 4.5, "rms_fermi_velocity_1e5_m_per_s": 5.41, "resistivity_times_mean_free_path_1e-16_ohm_m2": 14.7, "lowest_plasma_frequency_eV": 2.68, "highest_plasma_frequency_eV": 5.17, "resistivity_times_mean_free_path_along_best_axis_1e-16_ohm_m2": 11.8, "resistivity_times_mean_free_path_along_worst_axis_1e-16_ohm_m2": 28.7}, "structure": {"cell": {"a": 4.196, "c": 26.7}, "sites": [["La", "3a", 0, 0, 0], ["Ni", "3b", 0, 0, 0.5], ["Rh", "6c", 0, 0, 0.227], ["Ga", "6c", 0, 0, 0.1326], ["Ga", "6c", 0, 0, 0.4068]], "relaxed_in": "r²SCAN", "starting_structure": "a calculated one from the Alexandria database"}, "ground_state": {"method": "r²SCAN", "program": "dft", "energy_above_hull_meV_per_atom": 58, "magnetic_order": "none"}, "notes_on_the_results": {"notes": ["The plasma frequency is 5.17 eV in the ab plane and 2.68 along c, with a root mean square of 4.50. On their own k-mesh, these sums have 0.45 states per eV and atom at the Fermi level.", "The resistivity times λ is 11.8 × 10⁻¹⁶ Ω m² in the ab plane and 28.7 along c, with a harmonic mean of 14.7."]}, "run_times": {"this_property": ["r²SCAN single point with band energies (8 atoms, 392 k-points, bands at 72 k-points): 21 s on 4 vCPUs (AMD EPYC).", "r²SCAN single point with band energies, 2 runs (8 atoms, 392 k-points): 10 s (bands at 198 k-points) and 15 s (bands at 320 k-points) on 16 vCPUs (AMD EPYC).", "BoltzTraP2, band interpolation and Boltzmann transport, 2 runs (8 atoms, 6 bands): 7 s (198 irreducible k-points) and 8 s (72 irreducible k-points) on 4 vCPUs (AMD EPYC).", "Together these used 9.1 vCPU-minutes."]}}